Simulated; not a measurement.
{"formula": "ZrTi4Rh", "space_group": "C2/m", "property": "plasma frequency and Fermi velocity", "method": {"name": "r²SCAN", "program": "The DFT code and BoltzTraP2 26.3.1", "known_error": "In our tests on 28 metals, its plasma frequencies missed the measured ones by 13% in the median and were mostly too high, most of all in the magnets Fe and FeSn, at 1.7 and 2.6 times the measured."}, "notes": ["BoltzTraP2 interpolated the bands from 1482 irreducible k-points. The sums over the Fermi surface are at 300 K, without spin–orbit coupling. The plasma frequency is Drude's, unscreened. All electrons are taken to have one mean free path λ, which isn't calculated. Correlations that make electrons heavier are left out.", "These are the figures of the magnetic order that is given, and can change much with that order."], "caution": "The crystal's structure or ground state is in some doubt; see the notes after the results.", "structure": {"cell": {"a": 9.755, "b": 4.573, "c": 5.539, "beta": 122.79}, "sites": [["Zr", "2a", 0, 0, 0], ["Ti", "4i", 0.3004, 0, 0.6612], ["Ti", "4i", 0.3435, 0, 0.1862], ["Rh", "2c", 0, 0, 0.5]], "relaxed_in": "r²SCAN", "starting_structure": "a calculated one from the Alexandria database"}, "values": {"plasma_frequency_eV": 3.1, "rms_fermi_velocity_1e5_m_per_s": 2.75, "resistivity_times_mean_free_path_1e-16_ohm_m2": 15.4, "lowest_plasma_frequency_eV": 2.27, "highest_plasma_frequency_eV": 3.68, "resistivity_times_mean_free_path_along_best_axis_1e-16_ohm_m2": 11.7, "resistivity_times_mean_free_path_along_worst_axis_1e-16_ohm_m2": 28.4}, "ground_state": {"method": "r²SCAN", "program": "dft", "energy_above_hull_meV_per_atom": 67, "magnetic_order": "antiferromagnetic", "kind_of_order_is_decided_in_this_method": false}, "notes_on_the_results": {"notes": ["The plasma frequency is 3.68 eV along b, 3.19 at 8° from c and 2.27 at 8° from the normal to the bc plane, with a root mean square of 3.10. On their own k-mesh, these sums have 0.84 states per eV and atom at the Fermi level.", "The resistivity times λ is 11.7 × 10⁻¹⁶ Ω m² along b, 13.4 at 4° from c and 28.4 at 4° from the normal to the bc plane, with a harmonic mean of 15.4.", "The remaining notes are on the crystal's structure and ground state.", "The magnetic order is undecided, since the lowest states are too close to rank with confidence. DFT often gives a metal weak moments that the real one lacks, so this one's may not be real."]}, "run_times": {"this_property": ["r²SCAN single point with band energies, 6 runs (6 atoms, 864 k-points, spin-polarised): from 22 s (bands at 198 k-points) to 44 s (bands at 741 k-points) on 16 vCPUs (AMD EPYC), summing to 3.6 min.", "BoltzTraP2, band interpolation and Boltzmann transport, 3 runs (6 atoms, 14 bands): from 5 s (198 irreducible k-points) to 13 s (1,482 irreducible k-points) on 4 vCPUs (AMD EPYC), summing to 23 s.", "Together these used 59 vCPU-minutes."]}}